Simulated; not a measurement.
{"material": "amorphous La₀.₆Lu₀.₄O₁.₅ on monolayer MoS₂", "family": "amorphous insulators on monolayer channels", "design": {"channel": "MoS2", "host": "La", "guest": "Lu", "share": 0.4, "nitrogen": 0}, "what": "one periodic stack of amorphous La₀.₆Lu₀.₄O₁.₅ and monolayer MoS₂, with two interfaces", "formula": "La24Lu16Mo12H8O64S24", "method": "A stack is periodic, with one perfect trigonal prismatic sheet of 12 formula units between the two faces of a film of the insulator. The film was melted and quenched alone by the learned potential PET-MAD, with every mass set to 25 u, and four hydrogens on each face, which extra anions balance (two H₂O in an oxide). Restraints kept it within 21 Å, the anions apart, and each hydrogen on an anion near its face. That potential, with D3's dispersion, laid the sheet on the film and set the stack's height. Then r²SCAN+rVV10 relaxed its atoms for up to about eight steps at Γ, and r²SCAN at one other k-point lined up the sheet and the film's middle by the potentials at their atoms. The insulator's edges are medians over 6 cells of the glass alone, which PET-MAD quenched and r²SCAN relaxed. They are from PBE0 with 1/ε∞ of exact exchange, in one snapshot of PET-MAD's zero-point and 300 K vibrations. The sheet is cut from the 2H crystal, as r²SCAN+rVV10 relaxes that. Its edges are the free sheet's in HSE06, each moved as spin–orbit coupling moves r²SCAN's. The code is our DFT code, but for the crystal, the spin–orbit shifts and the glass's ε∞, which are VASP's.", "check_against_measurements": {"summary": "This method failed its check, against 20 barriers for holes by photoemission on MoS₂ and WS₂ of one or more layers. A change of insulator was 1.31 eV off (root mean square), where 0.5 was allowed and predicting no change gives 1.28. The values were 1.0 eV off, and the worst, one each of TiO₂ and ZnO, 2.5 eV. Three changes of channel on silica were 0.95 eV off, against 0.57. Six conduction edges by internal photoemission were from 0.4 eV too low to 1.4 eV too high. These figures are from before hydrogen was tethered to the anions in the melt. The channel's gap, which the barrier for electrons subtracts, is unchecked, as are the density, the permittivity and the bonds.", "properties": {}}, "caveats": ["The barriers rest on the dipoles of the film's faces, which the potential and the assumed amount of hydrogen set, and the standard errors leave that out. The potential feels no long-range field, and nothing keeps a film unpolarised. So a stack's barriers are for the film's middle, between faces whose own can differ by 2 eV. An insulator that is grown on a sheet may meet it quite differently, and its screening of the sheet's gap isn't included.", "A stack has a gap if r²SCAN gives it over 0.3 eV at its one k-point. The others are averaged in, and the mean is unsound if they are the majority.", "By our own rule, a cell is partly crystallised if its cations' strongest Bragg peak is over half a perfect crystal's. Glassy ones have 0.15 to 0.4 of it, and some lie between.", "The hybrid's gaps of these glasses can miss those of real films by about 2 eV either way. Silica's is 9.9 eV against a measured 8.9 (Afanas'ev and Stesmans, 2000).", "The quick quench leaves defects in some films, such as molecules of water, or silicon with under four anions."], "this_stack": {"electron_barrier_ev": 3.283, "hole_barrier_ev": -0.126, "r2scan_gap_at_one_k_point_ev": 1.041}, "mean_of_all_stacks": {"electron_barrier_ev": 3.672, "hole_barrier_ev": -0.515, "percent_with_a_gap": 87.5}, "partly_crystallised": false, "strongest_bragg_peak_of_the_cations": 0.264, "closest_pair_across_without_hydrogen": {"atoms": "S–O", "angstrom": 2.8}, "hydrogens_on_no_anion": 0, "oxygens_with_two_or_more_hydrogens": 0, "quench_ps": 15.3, "structure_from_learned_potential": {"lattice_angstrom": [[11.0, 0.0, 0.0], [-5.5, 9.526, 0.0], [0.0, 0.0, 25.122]], "sites_fractional": [["Mo", 0.1865, 0.6888, 0.0537], ["S", 0.8525, 0.3544, 0.9922], ["S", 0.8521, 0.3544, 0.1158], ["Mo", 0.3526, 0.0203, 0.0533], ["S", 0.0199, 0.6857, 0.9911], ["S", 0.0201, 0.6887, 0.115], ["Mo", 0.1864, 0.1862, 0.054], ["S", 0.8518, 0.8535, 0.9902], ["S", 0.8525, 0.8571, 0.1123], ["Mo", 0.3549, 0.5214, 0.0552], ["S", 0.0204, 0.1885, 0.9916], ["S", 0.0179, 0.1861, 0.1148], ["Mo", 0.5189, 0.8532, 0.0534], ["S", 0.1888, 0.5219, 0.9937], ["S", 0.1857, 0.522, 0.116], ["Mo", 0.5221, 0.3537, 0.0552], ["S", 0.1876, 0.0224, 0.9907], ["S", 0.1852, 0.0187, 0.1151], ["Mo", 0.685, 0.6864, 0.0529], ["S", 0.3573, 0.3547, 0.9948], ["S", 0.353, 0.3531, 0.1167], ["Mo", 0.8513, 0.0213, 0.0518], ["S", 0.5179, 0.6857, 0.9918], ["S", 0.5211, 0.6891, 0.1161], ["Mo", 0.6853, 0.1863, 0.0538], ["S", 0.3527, 0.8537, 0.9912], ["S", 0.353, 0.8545, 0.1151], ["Mo", 0.8532, 0.5214, 0.0537], ["S", 0.5195, 0.1879, 0.9923], ["S", 0.5189, 0.1849, 0.1161], ["Mo", 0.0202, 0.8542, 0.0521], ["S", 0.6857, 0.5188, 0.992], ["S", 0.6888, 0.523, 0.116], ["Mo", 0.0188, 0.3539, 0.0542], ["S", 0.6839, 0.0199, 0.9911], ["S", 0.6865, 0.02, 0.1151], ["O", 0.7522, 0.3603, 0.3575], ["O", 0.3908, 0.1504, 0.4939], ["O", 0.6778, 0.1536, 0.4554], ["O", 0.6335, 0.6331, 0.5556], ["O", 0.811, 0.6635, 0.763], ["O", 0.2361, 0.9802, 0.8195], ["O", 0.0575, 0.9874, 0.7258], ["Lu", 0.9538, 0.5209, 0.5114], ["La", 0.941, 0.529, 0.7371], ["O", 0.8688, 0.2063, 0.2799], ["O", 0.4744, 0.6722, 0.4409], ["La", 0.7717, 0.0709, 0.6117], ["O", 0.3811, 0.4261, 0.5158], ["Lu", 0.0702, 0.7813, 0.6037], ["O", 0.0557, 0.8381, 0.3989], ["La", 0.9954, 0.7989, 0.8253], ["La", 0.103, 0.1967, 0.6912], ["Lu", 0.5682, 0.9209, 0.4578], ["Lu", 0.4127, 0.1493, 0.6358], ["O", 0.1103, 0.9418, 0.5442], ["O", 0.5722, 0.3568, 0.5974], ["O", 0.2172, 0.1658, 0.381], ["O", 0.8851, 0.7986, 0.6283], ["Lu", 0.23, 0.4794, 0.7648], ["La", 0.6559, 0.0537, 0.3203], ["La", 0.9603, 0.9898, 0.3924], ["O", 0.3004, 0.5456, 0.6082], ["Lu", 0.9568, 0.3761, 0.3343], ["O", 0.0211, 0.2198, 0.6075], ["O", 0.4185, 0.9544, 0.4063], ["O", 0.4507, 0.8014, 0.3098], ["O", 0.4303, 0.1783, 0.7157], ["La", 0.0483, 0.4154, 0.8821], ["O", 0.1917, 0.1846, 0.241], ["La", 0.5549, 0.4222, 0.7503], ["O", 0.7178, 0.4356, 0.479], ["O", 0.3003, 0.3352, 0.7531], ["O", 0.4768, 0.2041, 0.3159], ["Lu", 0.5823, 0.5468, 0.4747], ["La", 0.1927, 0.1982, 0.5353], ["O", 0.9145, 0.8052, 0.2178], ["O", 0.1248, 0.6278, 0.5663], ["O", 0.2915, 0.2508, 0.622], ["O", 0.0996, 0.6358, 0.4498], ["O", 0.0134, 0.9774, 0.3052], ["La", 0.6318, 0.1186, 0.7302], ["Lu", 0.6109, 0.4274, 0.3156], ["La", 0.6168, 0.2271, 0.5353], ["O", 0.4144, 0.9222, 0.7308], ["O", 0.593, 0.1162, 0.6275], ["O", 0.6299, 0.9817, 0.8028], ["Lu", 0.8581, 0.0883, 0.8081], ["O", 0.0026, 0.5969, 0.3239], ["O", 0.3959, 0.8517, 0.514], ["Lu", 0.8954, 0.1995, 0.4774], ["O", 0.0526, 0.2875, 0.8044], ["Lu", 0.7532, 0.5663, 0.6108], ["La", 0.3987, 0.7709, 0.6617], ["O", 0.8494, 0.0897, 0.716], ["La", 0.2328, 0.7359, 0.3547], ["O", 0.6062, 0.5647, 0.6704], ["O", 0.1857, 0.4941, 0.347], ["O", 0.7347, 0.9951, 0.5236], ["O", 0.5426, 0.4497, 0.3932], ["Lu", 0.2518, 0.0939, 0.3053], ["O", 0.2577, 0.9266, 0.6451], ["O", 0.9325, 0.5558, 0.6449], ["La", 0.3001, 0.608, 0.5123], ["O", 0.9736, 0.2422, 0.3957], ["La", 0.227, 0.3715, 0.4049], ["O", 0.4716, 0.3449, 0.8395], ["La", 0.215, 0.1832, 0.8309], ["La", 0.7862, 0.8167, 0.7051], ["La", 0.5205, 0.2142, 0.4104], ["O", 0.9297, 0.5396, 0.8442], ["Lu", 0.4502, 0.4739, 0.603], ["La", 0.2311, 0.9011, 0.4737], ["La", 0.9194, 0.039, 0.2367], ["O", 0.7712, 0.7377, 0.4441], ["O", 0.7753, 0.6521, 0.3277], ["Lu", 0.0614, 0.4397, 0.615], ["O", 0.7198, 0.9108, 0.282], ["O", 0.2178, 0.3436, 0.8928], ["O", 0.6275, 0.8624, 0.6534], ["O", 0.9939, 0.0717, 0.4806], ["O", 0.9004, 0.6598, 0.5429], ["O", 0.2101, 0.8852, 0.2955], ["O", 0.1205, 0.7461, 0.758], ["O", 0.0921, 0.437, 0.699], ["O", 0.4864, 0.5142, 0.2862], ["O", 0.4014, 0.6731, 0.742], ["O", 0.8654, 0.3214, 0.5524], ["O", 0.9629, 0.9878, 0.8361], ["La", 0.6044, 0.7176, 0.351], ["Lu", 0.2371, 0.9586, 0.7317], ["Lu", 0.9868, 0.7721, 0.29], ["O", 0.1076, 0.3771, 0.4927], ["O", 0.7168, 0.3474, 0.7503], ["La", 0.8515, 0.8471, 0.5284], ["O", 0.2199, 0.5889, 0.8326], ["O", 0.7045, 0.9442, 0.3901], ["O", 0.8321, 0.2027, 0.8737], ["La", 0.3872, 0.8176, 0.8098], ["La", 0.8687, 0.6037, 0.4041], ["H", 0.8623, 0.7418, 0.1896], ["H", 0.2481, 0.2401, 0.2115], ["H", 0.4537, 0.7788, 0.2729], ["H", 0.3944, 0.4765, 0.2712], ["H", 0.7502, 0.157, 0.8956], ["H", 0.2972, 0.3885, 0.9164], ["H", 0.8298, 0.4805, 0.8491], ["H", 0.5207, 0.3538, 0.8722]]}, "structure_after_r2scan": {"lattice_angstrom": [[11.0, 0.0, 0.0], [-5.5, 9.526, 0.0], [0.0, 0.0, 25.122]], "sites_fractional": [["Mo", 0.2051, 0.7373, 0.0572], ["S", 0.8713, 0.4038, 0.9956], ["S", 0.8724, 0.4044, 0.12], ["Mo", 0.3718, 0.0702, 0.0574], ["S", 0.0385, 0.7372, 0.9947], ["S", 0.04, 0.739, 0.1196], ["Mo", 0.206, 0.237, 0.0578], ["S", 0.8707, 0.9033, 0.9948], ["S", 0.8729, 0.9056, 0.1182], ["Mo", 0.3726, 0.5699, 0.0584], ["S", 0.0385, 0.2362, 0.9959], ["S", 0.0382, 0.2368, 0.1197], ["Mo", 0.538, 0.9031, 0.058], ["S", 0.2066, 0.5702, 0.9956], ["S", 0.2048, 0.5709, 0.1199], ["Mo", 0.5396, 0.4039, 0.0589], ["S", 0.2063, 0.0719, 0.9948], ["S", 0.205, 0.0691, 0.1195], ["Mo", 0.7051, 0.7371, 0.0578], ["S", 0.3747, 0.4041, 0.9968], ["S", 0.3718, 0.4029, 0.1209], ["Mo", 0.8706, 0.0705, 0.0569], ["S", 0.5382, 0.7364, 0.9958], ["S", 0.5389, 0.737, 0.1205], ["Mo", 0.7052, 0.2367, 0.0579], ["S", 0.3725, 0.9039, 0.9952], ["S", 0.3708, 0.9032, 0.1198], ["Mo", 0.8731, 0.5717, 0.0578], ["S", 0.5392, 0.2381, 0.9958], ["S", 0.5382, 0.2355, 0.1204], ["Mo", 0.0391, 0.9043, 0.0568], ["S", 0.705, 0.5701, 0.9959], ["S", 0.707, 0.5715, 0.1203], ["Mo", 0.0384, 0.4037, 0.0578], ["S", 0.703, 0.0694, 0.9955], ["S", 0.7051, 0.0699, 0.1203], ["O", 0.7474, 0.3492, 0.3545], ["O", 0.3774, 0.1336, 0.4912], ["O", 0.6696, 0.1373, 0.4519], ["O", 0.6263, 0.6128, 0.554], ["O", 0.8002, 0.6421, 0.7631], ["O", 0.2339, 0.9609, 0.8217], ["O", 0.0571, 0.9713, 0.7342], ["Lu", 0.9542, 0.5022, 0.5088], ["La", 0.9334, 0.51, 0.7357], ["O", 0.8639, 0.2003, 0.2767], ["O", 0.465, 0.6568, 0.4381], ["La", 0.7606, 0.0519, 0.6072], ["O", 0.3705, 0.4108, 0.514], ["Lu", 0.0642, 0.7638, 0.6024], ["O", 0.0525, 0.8285, 0.3933], ["La", 0.9882, 0.7802, 0.8223], ["La", 0.0919, 0.1718, 0.691], ["Lu", 0.5599, 0.9041, 0.455], ["Lu", 0.4055, 0.13, 0.6358], ["O", 0.1051, 0.9251, 0.5442], ["O", 0.562, 0.3368, 0.5962], ["O", 0.2123, 0.1565, 0.378], ["O", 0.8788, 0.7797, 0.6279], ["Lu", 0.227, 0.4618, 0.7634], ["La", 0.6485, 0.0421, 0.3208], ["La", 0.9539, 0.9769, 0.3896], ["O", 0.2929, 0.5299, 0.609], ["Lu", 0.952, 0.3678, 0.332], ["O", 0.0079, 0.2016, 0.6088], ["O", 0.4129, 0.9409, 0.4023], ["O", 0.4479, 0.7884, 0.306], ["O", 0.4242, 0.1582, 0.7158], ["La", 0.0503, 0.3948, 0.8814], ["O", 0.1909, 0.18, 0.2378], ["La", 0.5486, 0.4019, 0.7494], ["O", 0.7002, 0.4162, 0.4756], ["O", 0.2942, 0.3165, 0.7526], ["O", 0.4712, 0.1927, 0.3129], ["Lu", 0.5729, 0.5283, 0.4728], ["La", 0.1904, 0.1761, 0.5335], ["O", 0.8843, 0.7719, 0.2116], ["O", 0.1191, 0.6125, 0.5654], ["O", 0.2824, 0.2318, 0.6219], ["O", 0.0934, 0.6259, 0.4462], ["O", 0.0074, 0.9672, 0.3003], ["La", 0.6309, 0.0994, 0.7297], ["Lu", 0.6092, 0.415, 0.3118], ["La", 0.6084, 0.2114, 0.5327], ["O", 0.4141, 0.9051, 0.7327], ["O", 0.584, 0.0968, 0.6274], ["O", 0.6293, 0.971, 0.8078], ["Lu", 0.8568, 0.0673, 0.8107], ["O", 0.9977, 0.5872, 0.3195], ["O", 0.3902, 0.8389, 0.5111], ["Lu", 0.8866, 0.1839, 0.4751], ["O", 0.0485, 0.2691, 0.8056], ["Lu", 0.7469, 0.5443, 0.608], ["La", 0.3877, 0.754, 0.6608], ["O", 0.8398, 0.0589, 0.7199], ["La", 0.2296, 0.7272, 0.3498], ["O", 0.6001, 0.5443, 0.6693], ["O", 0.1821, 0.4827, 0.3445], ["O", 0.7267, 0.9768, 0.5203], ["O", 0.5347, 0.441, 0.3877], ["Lu", 0.2456, 0.083, 0.3026], ["O", 0.2516, 0.9034, 0.6464], ["O", 0.9246, 0.5332, 0.6438], ["La", 0.2955, 0.5946, 0.512], ["O", 0.9633, 0.2288, 0.393], ["La", 0.2174, 0.359, 0.4043], ["O", 0.4651, 0.3287, 0.8417], ["La", 0.2103, 0.1597, 0.8296], ["La", 0.7671, 0.7902, 0.7028], ["La", 0.5136, 0.2029, 0.4082], ["O", 0.9327, 0.5258, 0.8474], ["Lu", 0.4421, 0.4566, 0.6025], ["La", 0.223, 0.884, 0.4708], ["La", 0.9143, 0.0392, 0.2363], ["O", 0.7629, 0.722, 0.4428], ["O", 0.7716, 0.6428, 0.325], ["Lu", 0.0552, 0.4222, 0.6147], ["O", 0.7134, 0.9054, 0.2762], ["O", 0.2176, 0.3159, 0.9012], ["O", 0.6166, 0.8424, 0.6505], ["O", 0.9909, 0.0609, 0.4785], ["O", 0.8952, 0.6412, 0.5404], ["O", 0.2026, 0.875, 0.2883], ["O", 0.1186, 0.7241, 0.7585], ["O", 0.0833, 0.4161, 0.6991], ["O", 0.5017, 0.5131, 0.2746], ["O", 0.4015, 0.6549, 0.742], ["O", 0.8522, 0.3008, 0.5507], ["O", 0.9621, 0.9712, 0.8434], ["La", 0.5941, 0.6983, 0.3504], ["Lu", 0.2351, 0.9389, 0.7329], ["Lu", 0.9779, 0.7594, 0.2853], ["O", 0.0894, 0.3752, 0.4908], ["O", 0.7115, 0.3265, 0.7536], ["La", 0.8438, 0.828, 0.5267], ["O", 0.2293, 0.5651, 0.8363], ["O", 0.698, 0.9269, 0.3872], ["O", 0.8288, 0.1837, 0.8783], ["La", 0.3899, 0.7985, 0.8106], ["La", 0.8649, 0.5935, 0.4023], ["H", 0.7833, 0.7124, 0.2123], ["H", 0.255, 0.2598, 0.2169], ["H", 0.4644, 0.774, 0.2695], ["H", 0.4031, 0.4743, 0.2676], ["H", 0.7283, 0.1374, 0.8809], ["H", 0.3164, 0.3834, 0.8981], ["H", 0.8326, 0.4638, 0.8507], ["H", 0.5229, 0.3115, 0.8658]]}, "definitions": "The barrier for holes is the channel's valence edge less the insulator's, and that for electrons is the insulator's conduction edge less the channel's. By our own rule, the glass's valence edge passes over one filled level for every 20 anions, which in oxides usually puts it 0.2 to 0.7 eV under the highest, and with nitrogen can put it further. Its conduction edge passes over up to as many empty levels that are spread over fewer than ten atoms.", "run_times": ["r²SCAN and HSE06 on the channel in our DFT code, 2 runs (3 to 12 atoms): 8 to 30 s each on 16 vCPUs (AMD EPYC, Intel Xeon).", "melt, quench and vibrations of the glass with PET-MAD, 6 runs (95 atoms): 1,756 to 2,484 s each on 4 vCPUs (AMD EPYC).", "r²SCAN relaxation of the glass in our DFT code, 6 runs (95 atoms): 167 to 783 s each on 16 vCPUs (AMD EPYC).", "levels of the glass in our DFT code, once with HSE06 and twice with dielectric-dependent PBE0, 6 runs (95 atoms): 409 to 747 s each on 16 vCPUs (AMD EPYC, Intel Xeon).", "melt and quench of the film with PET-MAD, 16 runs (112 atoms): 1,248 to 2,432 s each on 4 vCPUs (AMD EPYC).", "relaxation of the sheet on the film with PET-MAD and D3, 16 runs (148 atoms): 366 to 640 s each on 4 vCPUs (AMD EPYC).", "r²SCAN+rVV10 relaxation of the stack in our DFT code, 16 runs (148 atoms): 103 to 236 s each on 16 vCPUs (AMD EPYC, Intel Xeon)."]}